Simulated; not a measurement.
{"formula": "KTlF2", "space_group": "P2_1/m", "property": "refractive index and optical absorption", "method": {"name": "r²SCAN by independent particles, moved to HSE06's gap, without excitons, local fields, phonons or spin–orbit coupling", "program": "dft", "known_error": "In our tests on 54 crystals with direct gaps over 1.2 eV, it missed the refractive index measured below the gap by 3% on average, while Abbe numbers were about a quarter too high, and absorption near the edge was often only half the measured."}, "notes": ["If p, d or f levels of Tl form a band edge, spin–orbit coupling mixes them, which can shrink the spread between polarisations.", "The onsets share the error of HSE06's gap. In our tests on ten halides of Tl or Pb, HSE06 without spin–orbit coupling missed the measured gap by 0.3 eV on average, either way.", "In our tests on five halides of Tl or Pb, HSE06's gap with the coupling was 0.4 to 1.0 eV narrower than the measured one.", "Coordinates of k are in the reciprocal axes of the conventional cell.", "The remaining notes are on the crystal's structure and ground state.", "Without spin–orbit coupling, the gap in r²SCAN of a halide of Tl or Pb is typically about 10% too narrow.", "With spin–orbit coupling a gap in r²SCAN is usually too narrow, so it needn't be nearer the real one than the gap without."], "caution": "Some of these results are doubtful; see the notes after them.", "structure": {"cell": {"a": 5.41, "b": 5.314, "c": 5.63, "beta": 91.09}, "sites": [["K", "2e", 0.0015, 0.25, 0.2617], ["Tl", "2e", 0.5088, 0.25, 0.7729], ["F", "2e", 0.0337, 0.25, 0.747], ["F", "2e", 0.5028, 0.25, 0.3392]], "relaxed_in": "r²SCAN", "starting_structure": "a calculated one from the Open Quantum Materials Database"}, "values": {"refractive_index_at_long_wavelengths": 1.77, "electronic_permittivity": 3.14, "refractive_index_at_589_nm": 1.82, "refractive_index_at_589_nm_by_polarisation": {"nearly perpendicular to the bc plane": 1.8, "at 6° from c": 1.82, "along b": 1.85}, "birefringence_at_long_wavelengths": 0.035, "birefringence_at_589_nm": 0.049, "abbe_number": 21, "onset_of_direct_absorption_at_1_per_μm_eV": 4.17, "onset_above_band_gap_eV": 0.17, "onset_of_direct_absorption_at_10_per_μm_eV": 4.53, "direct_absorption_at_589_nm_per_μm": 0, "efficiency_of_an_ideal_solar_cell_0.5_μm_thick_by_direct_absorption_percent": 0.0}, "ground_state": {"method": "r²SCAN", "program": "dft", "energy_above_hull_meV_per_atom": 24, "magnetic_order": "none"}, "notes_on_the_results": {"notes": ["Every transition is moved up by 0.59 eV, which makes the least direct gap 4.16 eV, as in HSE06. The band gap in HSE06 is 4.01 eV, and without phonons nothing is absorbed between the two.", "The transition across r²SCAN's least direct gap, at a point near k = (0.5, 0.36, −0.5), is allowed: its Kane energy 2|p|²/m is 1.98 eV, as a mean over polarisations.", "Some polarisation reaches 1 per μm at 4.16 eV, and at 4.83 eV all of them do, a spread of 0.66 eV. The first polarisation lies along b and the last nearly perpendicular to the bc plane, 90° apart.", "Up to 11 eV, the mean ε₂, smoothed by 0.1 eV, has a peak of 4.5 at 5.8 eV.", "Spin–orbit coupling, which is left out, narrows the least direct gap by 0.26 eV, and may move the onsets by as much."]}, "run_times": {"this_property": ["HSE06 single point with band energies (8 atoms, 36 k-points, bands at 8 k-points): 6 s on 16 vCPUs (AMD EPYC).", "r²SCAN single point with independent-particle optics (8 atoms, 96 k-points, 48-point k-mesh for the optics, 68 bands, k·p interpolation between the k-points): 15 s on 4 vCPUs (AMD EPYC).", "r²SCAN single point with independent-particle optics (8 atoms, 96 k-points, 1 k-point for the optics, 17 empty bands): 6 s on 4 vCPUs (AMD EPYC).", "Together these used 3.0 vCPU-minutes."]}}